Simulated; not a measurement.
{"material": "amorphous SiO₂/largely crystalline HfO₂ with an oxide layer of 75% Ge and 25% Po", "family": "dipole layers between amorphous silica and largely crystalline hafnia", "design": {"dopant": "Po", "codopant": "Ge", "share": 75}, "added_cations_1e14_per_cm2": {"Ge": 5.44, "Po": 1.81}, "method": "Learned potentials made this structure. NEP89 quenched the two films, and PET-MAD relaxed them, and then, with every mass set to 25 u, melted the middle of the stack at 5000 K, held it at 3200 K for 4.5 ps, cooled it to 1400 K in 9 ps and then to 100 K, and relaxed it. r²SCAN at 500 eV (PAW, Γ point, dipole correction) then relaxed it for up to 12 steps, towards 0.12 eV/Å. Atoms tagged 0 stayed where the potentials put them, and those tagged 2 moved as one body. The undoped stacks' and crystalline oxides' values were calculated beforehand in the DFT code, with the same PAW files. A threshold shift is the vacuum step of a blank, which is the same stack with a layer of HfO₂, less this stack's.", "check_against_measurements": "This method missed its check: for six elements, differences between mean shifts were 0.32 V off, where 0.25 was allowed and predicting no change gives 0.44. That supports a large change's direction, and not its size. The other quantities are unchecked. No measured shift was compared for Ge. No measured shift was compared for Po.", "limits": "There is no silicon channel, gate metal or fixed charge, and the layer was put at the interface by hand. The potentials have no explicit long-range electrostatics. PET-MAD's energies favour large dipoles more than r²SCAN's do, so it probably exaggerates differences between layers. The slab's free faces can set its gap. The melt's height is fixed by an assumed volume for each oxide, which the added thickness mostly repeats.", "note": "This is one small glass. Its step scatters from glass to glass by 0.6 to 1.2 V, depending on the layer, so only the mean of many is a prediction. A state's shares are as the DFT code divides it among the atoms, and another division would give other shares.", "zero_of_the_shifts": "The blank only adds HfO₂ to HfO₂, which should shift nothing, yet its vacuum step lies 0.26 ± 0.05 V from that of the stack with no layer, for an unknown cause. So the zero of these shifts is unsure by about that much, and those from the blank were mostly more negative than the measured ones.", "threshold_shift_of_all_cells_V": {"mean": -0.609, "standard_error": 0.074, "cells": 126, "mean_from_the_stack_with_no_layer": -0.348}, "r2SCAN": {"vacuum_step_hafnia_less_silica_eV": -0.839, "slab_gap_eV": 3.481, "highest_filled_state_shares": {"Si": 0.0, "O": 0.94, "Hf": 0.06, "Po": 0.0, "Ge": 0.0}, "lowest_empty_state_shares": {"Si": 0.02, "O": 0.5, "Hf": 0.04, "Po": 0.4, "Ge": 0.04}, "threshold_shift_V": -1.078, "largest_force_left_eV_per_angstrom": 0.098, "dopants": {"Ge": {"effective_coordination_number": 4.13, "oxygen_bond_angstrom": 1.766, "share_of_its_oxygens_on_Si": 0.25, "share_of_its_oxygens_on_Hf": 0.62}, "Po": {"effective_coordination_number": 3.54, "oxygen_bond_angstrom": 2.092, "share_of_its_oxygens_on_Si": 0.29, "share_of_its_oxygens_on_Hf": 0.43}}, "Si_O_Si_bridges": 43, "oxygens_on_one_Si": 10, "O_O_bonds": 0}, "structure_from_the_learned_potentials": {"cell_angstrom": [10.5, 10.5, 29.0], "elements": "Si Si O O Si O Si O O O O O Si O O O Si O O O O Si O O Si O O O O O Si O O O O O O Si O O Si O O O Si O O O O O O Si O Si O O O Si O Si Si O Si Si Si Si Si O Si O Si O O O O Hf O Hf O O Hf O O Hf Hf Hf O Hf Hf O Hf O O O O O O O O Hf Hf O O O Hf Hf O Hf O O O O O Hf O O Hf Hf O O O Hf O O O O O Hf O O O Hf Hf O O O O Hf Hf Hf O O O O Po O Ge O O O O O Ge O O O Ge Ge O O Ge O O O Po Ge O O", "tags": "111011001010100101001111001110011000111011100111001000000111101000000110222122221111121121111222212122212212221121122211112111211122212211212121111111111111111111111111", "positions_angstrom": [[9.721, 7.48, 11.588], [10.024, 4.712, 11.314], [9.401, 7.598, 10.005], [8.092, 8.083, 7.713], [0.231, 2.985, 9.039], [0.206, 8.588, 12.188], [3.524, 4.917, 7.738], [3.116, 3.634, 6.794], [1.783, 9.564, 10.294], [4.098, 6.416, 5.246], [3.991, 2.929, 11.309], [0.769, 2.7, 5.817], [7.145, 7.955, 13.404], [2.774, 8.664, 6.216], [2.64, 6.227, 7.379], [7.912, 1.45, 9.36], [5.498, 5.743, 5.878], [0.337, 4.379, 9.904], [1.29, 6.825, 5.29], [4.812, 10.078, 5.81], [4.171, 8.336, 10.146], [4.39, 4.393, 10.659], [0.091, 6.151, 11.757], [3.808, 0.336, 10.828], [6.309, 0.128, 6.004], [5.06, 5.32, 7.385], [1.673, 9.349, 17.86], [4.022, 5.281, 11.962], [3.485, 4.628, 9.331], [6.863, 2.955, 7.448], [2.055, 2.389, 6.773], [5.373, 1.875, 9.496], [0.841, 0.473, 12.612], [10.346, 6.828, 7.632], [1.585, 2.335, 8.331], [8.13, 5.674, 8.726], [3.076, 10.32, 15.626], [8.997, 1.051, 10.452], [5.764, 1.237, 12.238], [6.619, 6.899, 5.822], [0.454, 1.038, 14.122], [9.841, 10.186, 10.395], [6.6, 6.902, 10.248], [3.594, 10.123, 8.245], [2.75, 7.057, 5.985], [8.397, 4.819, 11.09], [5.971, 4.44, 10.225], [8.283, 1.016, 11.9], [6.418, 1.572, 5.245], [9.166, 7.465, 5.39], [10.194, 2.109, 10.275], [3.431, 10.082, 6.639], [10.021, 4.987, 5.88], [7.791, 7.989, 6.105], [2.642, 0.963, 6.275], [6.151, 4.342, 5.271], [6.517, 0.387, 7.589], [0.617, 9.914, 11.381], [10.293, 4.059, 15.758], [3.32, 9.698, 9.808], [4.792, 1.565, 10.985], [9.66, 3.036, 7.8], [7.255, 5.432, 10.087], [9.029, 7.041, 8.552], [10.364, 6.546, 6.02], [6.956, 3.012, 5.814], [6.589, 1.735, 8.475], [8.534, 3.008, 5.418], [9.867, 3.431, 6.226], [7.26, 9.619, 13.482], [6.969, 0.148, 12.23], [7.341, 9.453, 5.552], [5.983, 7.41, 23.749], [8.375, 9.159, 21.741], [3.176, 0.409, 23.696], [5.573, 7.176, 18.614], [5.654, 2.16, 21.938], [9.792, 0.406, 22.227], [5.982, 0.41, 23.749], [3.126, 9.161, 21.739], [0.687, 3.792, 17.488], [8.261, 6.003, 17.411], [9.036, 3.901, 20.053], [2.942, 2.19, 19.588], [7.14, 5.584, 15.907], [7.127, 9.159, 23.326], [1.794, 0.438, 19.865], [8.389, 2.019, 19.592], [4.541, 7.41, 22.222], [3.485, 5.941, 18.297], [2.867, 9.104, 19.681], [4.347, 0.41, 19.929], [5.196, 1.025, 16.612], [5.654, 5.659, 21.937], [3.125, 2.161, 21.74], [0.734, 0.406, 23.752], [3.125, 5.663, 21.74], [2.435, 4.402, 16.351], [8.424, 3.91, 23.701], [8.656, 5.812, 19.401], [1.879, 5.657, 23.327], [5.983, 3.911, 23.751], [0.404, 9.158, 21.939], [4.409, 7.664, 20.141], [7.128, 5.659, 23.327], [1.878, 2.157, 23.327], [4.24, 2.816, 14.554], [7.128, 2.158, 23.327], [0.733, 3.908, 23.755], [3.174, 3.909, 23.695], [9.606, 7.466, 20.093], [4.205, 8.998, 17.958], [8.375, 2.161, 21.743], [5.77, 0.205, 18.491], [1.697, 1.886, 14.695], [3.175, 7.41, 23.698], [9.791, 7.407, 22.227], [4.542, 3.91, 22.223], [4.12, 5.592, 14.695], [6.447, 2.357, 19.031], [5.34, 6.33, 16.697], [2.102, 5.703, 19.721], [0.403, 5.657, 21.94], [7.184, 0.206, 19.906], [9.385, 9.619, 17.804], [1.649, 3.655, 19.55], [0.402, 2.158, 21.942], [3.259, 1.798, 16.027], [4.306, 3.757, 20.153], [0.324, 5.468, 18.558], [0.735, 7.407, 23.752], [1.88, 9.156, 23.326], [9.791, 3.907, 22.228], [10.412, 10.413, 15.274], [8.424, 7.41, 23.702], [8.424, 0.408, 23.7], [9.665, 0.375, 20.049], [8.298, 9.026, 19.558], [4.542, 0.411, 22.224], [0.428, 0.424, 18.375], [5.653, 9.16, 21.936], [4.059, 2.832, 17.918], [8.375, 5.662, 21.742], [7.356, 1.259, 14.847], [3.118, 4.245, 13.644], [9.627, 1.941, 14.09], [3.544, 5.86, 16.431], [6.282, 5.2, 18.997], [10.333, 3.88, 12.667], [7.286, 7.334, 14.859], [7.98, 4.464, 14.433], [7.657, 1.044, 17.339], [9.507, 3.666, 14.241], [6.713, 8.954, 18.06], [9.899, 2.23, 18.155], [8.35, 7.465, 12.439], [6.597, 2.039, 16.181], [5.68, 8.145, 10.996], [2.689, 7.386, 16.038], [5.695, 7.704, 12.696], [5.406, 3.734, 18.707], [1.718, 7.575, 19.995], [6.595, 9.659, 10.959], [7.204, 7.299, 19.786], [8.411, 10.103, 15.903], [2.92, 8.976, 16.665], [6.395, 3.694, 16.649], [1.835, 1.818, 17.582]]}, "structure_after_r2SCAN": {"cell_angstrom": [10.5, 10.5, 29.0], "elements": "Si Si O O Si O Si O O O O O Si O O O Si O O O O Si O O Si O O O O O Si O O O O O O Si O O Si O O O Si O O O O O O Si O Si O O O Si O Si Si O Si Si Si Si Si O Si O Si O O O O Hf O Hf O O Hf O O Hf Hf Hf O Hf Hf O Hf O O O O O O O O Hf Hf O O O Hf Hf O Hf O O O O O Hf O O Hf Hf O O O Hf O O O O O Hf O O O Hf Hf O O O O Hf Hf Hf O O O O Po O Ge O O O O O Ge O O O Ge Ge O O Ge O O O Po Ge O O", "tags": "111011001010100101001111001110011000111011100111001000000111101000000110222122221111121121111222212122212212221121122211112111211122212211212121111111111111111111111111", "positions_angstrom": [[9.676, 7.622, 11.488], [10.225, 4.884, 11.164], [9.303, 7.789, 9.932], [8.092, 8.083, 7.713], [0.263, 3.073, 9.01], [-0.028, 8.864, 12.099], [3.524, 4.917, 7.738], [3.116, 3.634, 6.794], [1.886, 9.334, 10.279], [4.098, 6.416, 5.246], [4.048, 2.898, 11.28], [0.769, 2.7, 5.817], [7.194, 7.985, 13.35], [2.774, 8.664, 6.216], [2.64, 6.227, 7.379], [7.896, 1.484, 9.384], [5.498, 5.743, 5.878], [0.483, 4.526, 9.733], [1.29, 6.825, 5.29], [4.812, 10.078, 5.81], [4.278, 8.281, 10.067], [4.508, 4.336, 10.595], [0.188, 6.393, 11.507], [3.837, 0.27, 10.826], [6.309, 0.128, 6.004], [5.06, 5.32, 7.385], [2.041, 9.429, 17.506], [4.184, 5.302, 11.831], [3.552, 4.577, 9.31], [6.863, 2.955, 7.448], [2.055, 2.389, 6.773], [5.314, 1.833, 9.417], [1.16, 0.542, 12.371], [10.346, 6.828, 7.632], [1.585, 2.335, 8.331], [8.13, 5.674, 8.726], [3.414, 10.388, 15.26], [9.101, 1.133, 10.361], [5.91, 1.22, 12.077], [6.619, 6.899, 5.822], [0.769, 1.185, 13.843], [10.153, 10.449, 10.07], [6.579, 6.759, 10.303], [3.594, 10.123, 8.245], [2.75, 7.057, 5.985], [8.574, 4.839, 11.055], [6.107, 4.284, 10.189], [8.468, 0.806, 11.799], [6.418, 1.572, 5.245], [9.166, 7.465, 5.39], [10.117, 2.381, 10.319], [3.431, 10.082, 6.639], [10.021, 4.987, 5.88], [7.791, 7.989, 6.105], [2.642, 0.963, 6.275], [6.151, 4.342, 5.271], [6.517, 0.387, 7.589], [0.728, 9.981, 11.211], [10.598, 4.118, 15.507], [3.393, 9.619, 9.786], [4.812, 1.521, 10.929], [9.66, 3.036, 7.8], [7.335, 5.353, 10.108], [9.029, 7.041, 8.552], [10.364, 6.546, 6.02], [6.956, 3.012, 5.814], [6.589, 1.735, 8.475], [8.534, 3.008, 5.418], [9.867, 3.431, 6.226], [7.289, 9.632, 13.401], [7.066, 0.088, 12.093], [7.341, 9.453, 5.552], [6.375, 7.493, 23.385], [8.767, 9.242, 21.378], [3.567, 0.492, 23.333], [5.957, 7.262, 18.281], [6.046, 2.243, 21.574], [10.184, 0.489, 21.863], [6.374, 0.493, 23.386], [3.518, 9.244, 21.376], [1.047, 3.859, 17.211], [8.672, 6.035, 17.092], [9.418, 3.969, 19.685], [3.318, 2.264, 19.245], [7.476, 5.612, 15.673], [7.519, 9.242, 22.963], [2.16, 0.518, 19.519], [8.757, 2.091, 19.247], [4.933, 7.493, 21.859], [3.797, 6.025, 17.983], [3.238, 9.188, 19.33], [4.712, 0.493, 19.567], [5.564, 1.066, 16.267], [6.046, 5.742, 21.573], [3.517, 2.244, 21.376], [1.125, 0.489, 23.389], [3.517, 5.746, 21.376], [2.743, 4.499, 16.019], [8.815, 3.994, 23.337], [9.061, 5.888, 19.071], [2.271, 5.74, 22.964], [6.374, 3.994, 23.387], [0.796, 9.241, 21.576], [4.793, 7.767, 19.78], [7.52, 5.742, 22.964], [2.27, 2.24, 22.964], [4.542, 2.908, 14.268], [7.52, 2.242, 22.964], [1.125, 3.991, 23.392], [3.566, 3.992, 23.332], [9.997, 7.561, 19.731], [4.57, 9.077, 17.59], [8.767, 2.244, 21.379], [6.152, 0.274, 18.16], [2.015, 2.021, 14.416], [3.567, 7.493, 23.335], [10.183, 7.49, 21.864], [4.934, 3.994, 21.859], [4.457, 5.652, 14.443], [6.822, 2.425, 18.68], [5.674, 6.391, 16.415], [2.434, 5.804, 19.42], [0.795, 5.74, 21.577], [7.553, 0.276, 19.569], [9.76, 9.679, 17.448], [2.02, 3.73, 19.22], [0.794, 2.241, 21.579], [3.629, 1.842, 15.717], [4.7, 3.811, 19.79], [0.688, 5.553, 18.25], [1.127, 7.49, 23.388], [2.272, 9.239, 22.963], [10.183, 3.99, 21.864], [10.716, 10.621, 15.031], [8.816, 7.493, 23.338], [8.816, 0.491, 23.336], [10.035, 0.452, 19.684], [8.678, 9.098, 19.216], [4.934, 0.494, 21.861], [0.799, 0.498, 18.024], [6.045, 9.243, 21.573], [4.422, 2.911, 17.549], [8.767, 5.744, 21.379], [7.769, 1.35, 14.528], [3.32, 4.331, 13.531], [9.961, 2.097, 13.656], [3.884, 5.956, 16.144], [6.648, 5.269, 18.62], [10.762, 4.178, 12.516], [7.521, 7.448, 14.799], [8.302, 4.586, 14.14], [8.016, 1.096, 17.013], [9.831, 3.794, 13.988], [7.097, 9.031, 17.712], [10.258, 2.288, 17.796], [8.339, 7.429, 12.351], [6.961, 2.085, 15.846], [5.727, 8.067, 10.989], [3.022, 7.464, 15.699], [5.721, 7.711, 12.708], [5.78, 3.797, 18.343], [2.086, 7.675, 19.678], [6.662, 9.562, 10.87], [7.591, 7.365, 19.438], [8.772, 10.166, 15.617], [3.283, 9.049, 16.31], [6.739, 3.729, 16.333], [2.209, 1.894, 17.259]]}, "run_times": ["melt and quench of 2 cells with the learned potential PET-MAD, 64 runs (168 atoms): 3,401 to 5,595 s each on 4 vCPUs (AMD EPYC, Intel Xeon).", "r²SCAN relaxation, 128 runs (168 atoms): 415 to 2,333 s each on 16 vCPUs (AMD EPYC, Intel Xeon).", "HSE06 single point, 4 runs (168 atoms): 967 to 1,011 s each on 16 vCPUs (AMD EPYC)."]}